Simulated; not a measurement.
{"formula": "Ni3Cu2Zn2", "space_group": "C2/m", "property": "electric field gradients and quadrupole couplings", "method": {"name": "r²SCAN", "program": "our DFT code", "known_error": "In our tests on 74 crystals, none a known magnet or with a U, 83 quadrupole couplings lay typically 10% from the measured ones, but small ones can be far off, and in four salts with nearly degenerate d orbitals Fe's Mössbauer splittings were mostly 1.6 to 3 times too large."}, "notes": ["The gradients are for atoms at rest. Vzz is the tensor's principal value of largest size. A coupling is the size of eQVzz/h, for the isotope's tabulated quadrupole moment Q (Stone, IAEA, INDC(NDS)-0833, 2021). A site's number counts its element's sites in the structure's order.", "The gradients are those of the magnetic state, whose order, uneven filling of the orbitals or slight distortion can give a site a gradient or an asymmetry that the structure's symmetry forbids. Where it makes a site's atoms differ, the largest is given. An NQR line leaves out the hyperfine field of that order, which would split it."], "caution": "Some of these results are doubtful; see the notes after them.", "structure": {"cell": {"a": 7.905, "b": 3.598, "c": 5.68, "beta": 98.24}, "sites": [["Ni", "2a", 0, 0, 0], ["Ni", "4i", 0.2831, 0, 0.8601], ["Cu", "4i", 0.1441, 0, 0.4259], ["Zn", "4i", 0.4277, 0, 0.2736]], "relaxed_in": "r²SCAN", "starting_structure": "a calculated one from the Alexandria database"}, "values": {"sites": {"Ni1": {"Vzz_1e21_V_per_m2": -2.79, "asymmetry": 0.68, "isotope": "61Ni", "quadrupole_coupling_size_MHz": 10.9, "highest_NQR_line_MHz": 5.87}, "Ni2": {"Vzz_1e21_V_per_m2": 1.91, "asymmetry": 0.4, "isotope": "61Ni", "quadrupole_coupling_size_MHz": 7.46, "highest_NQR_line_MHz": 3.83}, "Cu": {"Vzz_1e21_V_per_m2": -1.57, "asymmetry": 0.44, "Vzz_axis": "towards a neighbouring Ni", "isotope": "63Cu", "quadrupole_coupling_size_MHz": 8.34, "highest_NQR_line_MHz": 4.3}, "Zn": {"Vzz_1e21_V_per_m2": 1.52, "asymmetry": 0.03, "isotope": "67Zn", "quadrupole_coupling_size_MHz": 4.48, "highest_NQR_line_MHz": 1.34}}}, "ground_state": {"method": "r²SCAN", "program": "our DFT code", "energy_above_hull_meV_per_atom": 53, "magnetic_order": "ferromagnetic", "kind_of_order_is_decided_in_this_method": false}, "notes_on_the_results": {"notes": ["By Löwdin's projections, Cu's d orbitals hold 9.80 electrons, and dxy + dx²−y² − (dxz + dyz)/2 − dz² is +0.01, with z along the axis of Vzz. These counts move charge from anions to cations, so they compare only between sites with like neighbours, and to about 0.03 electron. A positive imbalance makes Vzz more positive, but uneven p orbitals, which aren't counted, often outweigh it.", "The gradient at Ni1 and Ni2 is less sure than the known error says. In our repeats of gradients over 0.3 × 10²¹ V/m² that passed our other checks, our DFT code's and VASP's sizes differed by over a quarter at 17 of 48 sites of Ni and 12 of 44 of Ir, against 4% of all others.", "At Ni1, Ni2 and Zn, a coarser mesh of k-points may change the gradient by up to a quarter, or by 0.04 × 10²¹ V/m² where it is small.", "The remaining notes are on the crystal's structure and ground state.", "The magnetic order is undecided, since the lowest states are too close to rank with confidence. DFT often gives a metal weak moments that the real one lacks, so this one's may not be real."]}, "run_times": {"this_property": ["Our DFT code, r²SCAN single point with electric field gradients, 2 runs (7 atoms, spin-polarised): 2.0 min (2,592 k-points) and 3.4 min (5,400 k-points) on 16 vCPUs (AMD EPYC).", "Our DFT code, r²SCAN single point (7 atoms, 1,440 k-points, spin-polarised): 82 s on 16 vCPUs (AMD EPYC).", "Together these used 1.8 vCPU-hours."]}}